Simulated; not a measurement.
{"formula": "Ba6BiSe4", "space_group": "Cmcm", "property": "orbital make-up of the electronic states", "method": {"name": "r²SCAN+rVV10, with Löwdin's projections of the states", "program": "our DFT code", "known_error": "In our tests on 61 crystals, our DFT code and VASP agreed within 0.05 eV on a centre and 1 point on a share nine times in ten, but another choice of orbitals often changes a share by 10 to 60% of itself, and typically moves a centre by 0.1 eV, or by 0.3 for an early metal's d and 0.7 for a metal's p."}, "notes": ["Our DFT code projects the states on free atoms' orbitals, made orthogonal by Löwdin's method, and our own script averages over energy, so counts and shares are approximate.", "A shell's centre is the mean energy of the middle 80% of its filled states, over all its element's atoms, and its marks are the means around their 10% and 90% points. Its count includes its share of the bonds, so a formally empty shell has one too.", "Energies are from the Fermi level, and states are counted down to −17 eV. A shell may have gaps between its marks, so its centre is a mean and needn't be a level. Weight in a distant band can pull a mark far out, and the centre too.", "Densities of states are of both spins, and are converged to about 5%, except beside narrow peaks and in dips. Those at the Fermi level are averaged over about 0.1 eV, so beside a steep edge they take in its tail.", "The rest of the states lies in shells that aren't named, such as most elements' outer s, or in no orbital, as between the atoms. Most metals' empty p shells aren't projected on, so their neighbours' counts and shares take in part of that weight.", "The empty d shell of Ba is projected on for the shares, and not for the counts.", "The d shell of Ba is wide enough to take in part of the neighbours' states, so its weight at the Fermi level can be too high.", "These states are calculated without spin–orbit coupling, which would split Ba 5p, Bi 6p and Se 4p.", "The remaining notes are on the crystal's structure and ground state.", "r²SCAN+rVV10 can give a metal moments that are too large, or that the real one lacks, and can choose the wrong order."], "caution": "The crystal's structure or ground state is in some doubt; see the notes after the results.", "structure": {"cell": {"a": 4.77, "b": 15.32, "c": 23.694}, "sites": [["Ba", "4a", 0, 0, 0], ["Ba", "4c", 0, 0.1705, 0.25], ["Ba", "8f", 0, 0.2724, 0.5854], ["Ba", "8f", 0, 0.4559, 0.1643], ["Bi", "4c", 0, 0.8404, 0.25], ["Se", "8f", 0, 0.0926, 0.1227], ["Se", "8f", 0, 0.3621, 0.0412]], "relaxed_in": "r²SCAN+rVV10", "starting_structure": "a calculated one from the Alexandria database"}, "values": {"filled_shells": {"Ba 5p": {"electrons_per_atom": 6.0, "centre_eV": -14.38, "lower_mark_eV": -14.9, "upper_mark_eV": -13.6}, "Bi 6s": {"electrons_per_atom": 1.8, "centre_eV": -10.13, "lower_mark_eV": -10.5, "upper_mark_eV": -10.1}, "Bi 6p": {"electrons_per_atom": 4.9, "centre_eV": -1.64, "lower_mark_eV": -2.2, "upper_mark_eV": -1.1}, "Se 4p": {"electrons_per_atom": 5.5, "centre_eV": -3.37, "lower_mark_eV": -4.0, "upper_mark_eV": -2.9}}, "states_at_the_fermi_level_per_eV_per_atom": 0.12, "mean_states_per_eV_per_atom_in_ranges_from_the_fermi_level": {"−1.5 to 0 eV": 0.13, "−0.3 to 0 eV": 0.28, "0 to 0.3 eV": 0.16, "0 to 1.5 eV": 0.52}, "shares_at_the_fermi_level_percent": {"Ba 5d": 75, "Bi 6p": 4, "Se 4p": 3, "the rest": 18}, "states_at_the_fermi_level_per_eV_per_atom_of_its_element": {"Ba 5d": 0.16, "Bi 6s": 0.003, "Bi 6p": 0.045, "Se 4p": 0.01}}, "ground_state": {"method": "r²SCAN+rVV10", "program": "our DFT code", "energy_above_hull_meV_per_atom": 32, "magnetic_order": "ferromagnetic", "kind_of_order_is_decided_in_this_method": false}, "notes_on_the_results": {"notes": ["Within 1.5 eV of the Fermi level the density of states, per eV and atom and averaged over about 0.1 eV, is highest (0.96) at +1.20 eV. Unaveraged, it is under 0.002, as in a gap or a very light band, from about −0.75 to −0.45 eV.", "The remaining notes are on the crystal's structure and ground state.", "The magnetic order is undecided, since a rougher run with opposed spins, which are slight within the atomic spheres, ended near or below parallel spins and wasn't followed up.", "The ground state's bands, in r²SCAN+rVV10, touch or overlap only slightly, and that functional can close a real gap.", "Spin–orbit coupling takes the ground state's density of states at the Fermi level from 0.12 to 0.09 per eV per atom."]}, "run_times": {"this_property": ["Our DFT code, r²SCAN+rVV10 single point with density of states, 2 runs (22 atoms, 192 k-points, 675-point k-mesh for the density of states, spin-polarised): 8.1 to 9.9 min each on 16 vCPUs (AMD EPYC).", "Of these, the runs added for the analysis of the shells (methods run: r²SCAN+rVV10) used 2.2 vCPU-hours.", "Of these, the runs added for the analysis of the Fermi level (methods run: r²SCAN+rVV10) used 2.6 vCPU-hours.", "A calculation may also rest on runs that weren't added for it."]}}